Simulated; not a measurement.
{"formula": "Gd2LuSbO7", "space_group": "Imma", "property": "relaxed structure and formation energy", "method": {"name": "r²SCAN", "program": "dft", "known_error": "On oxides and halides in our tests, it missed measured formation enthalpies by 0.07 eV per atom and volumes by 1% on average. Its competing phases and elements may have used any of our builds. Put on one zero, their energies agreed within 0.13 meV per atom in nine of ten, but about one magnetic run in fifty ended in another state."}, "notes": ["A learned potential took the relaxation's first steps, and DFT finished it. No distortion of lower symmetry was looked for, except any that an order of spins or orbitals brings, so the crystal may be unstable against one.", "The values with spin–orbit coupling rest on a further run, with no atom moved and the spins started along c. All the others leave it out.", "The hull is built from a list of measured and predicted phases of these elements, in the same method. Most of those were relaxed by a learned potential and then loosely by DFT, which in a few left the potential's cell as it was.", "A label such as Gd1 counts that element's sites, in the structure's order.", "Our list of phases has no other structure of this formula, so none was compared.", "The gap in r²SCAN is typically 20 to 30% too narrow, by our tests.", "With spin–orbit coupling a gap in r²SCAN is usually too narrow, so it needn't be nearer the real one than the gap without.", "r²SCAN can choose the wrong magnetic order, or give one to a crystal that really has none."], "structure": {"cell": {"a": 7.42, "b": 7.534, "c": 10.561}, "sites": [["Gd", "4a", 0, 0, 0], ["Gd", "4c", 0.25, 0.25, 0.25], ["Lu", "4d", 0.25, 0.25, 0.75], ["Sb", "4b", 0, 0, 0.5], ["O", "4e", 0, 0.25, 0.1309], ["O", "4e", 0, 0.25, 0.4388], ["O", "4e", 0, 0.25, 0.8592], ["O", "16j", 0.1964, 0.0225, 0.6247]], "relaxed_in": "r²SCAN", "before_relaxation": {"source": "a guess, made by putting other elements into another crystal's structure, and relaxing or resizing it with learned potentials", "space_group": "Imma", "cell": {"a": 7.416, "b": 7.501, "c": 10.525}, "sites": [["Gd", "4a", 0, 0, 0], ["Gd", "4c", 0.25, 0.25, 0.25], ["Lu", "4d", 0.25, 0.25, 0.75], ["Sb", "4b", 0, 0, 0.5], ["O", "4e", 0, 0.25, 0.1307], ["O", "4e", 0, 0.25, 0.4367], ["O", "4e", 0, 0.25, 0.8569], ["O", "16j", 0.1966, 0.0242, 0.6248]]}}, "values": {"formation_energy_eV_per_atom": -3.163, "energy_above_hull_meV_per_atom": 8, "cohesive_energy_eV_per_atom": 6.33, "band_gap_eV": 3.25, "gap_is_direct": false, "least_direct_gap_eV": 3.34, "density_g_per_cm3": 8.14, "volume_Å3_per_atom": 13.42, "magnetic_order": "antiferromagnetic", "kind_of_order_is_decided_in_this_method": true, "net_moment_μB_per_formula_unit": 0.0, "formation_energy_with_spin_orbit_eV_per_atom": -3.158, "band_gap_with_spin_orbit_eV": 3.13, "dimensions_of_bonding": 3, "is_polar": false, "nearest_neighbours_Å": {"Sb–O": 1.97, "Lu–O": 2.18, "Gd–O": 2.24}, "neighbours": {"Gd1 and Gd2": "8 O at 2.24 to 2.72 Å", "Lu": "6 O (2 at 2.18 and 4 at 2.20 Å) [LuO₆ octahedron, angles 78 to 102°]", "Sb": "6 O (4 at 1.97 and 2 at 1.99 Å) [SbO₆ octahedron, angles 82 to 98°]", "O1": "4 Gd (2 at 2.24 and 2 at 2.34 Å)", "O2": "2 Sb at 1.99 Å (142° apart) and 2 Gd at 2.72 Å", "O3": "2 Lu at 2.18 Å and 2 Gd at 2.40 Å", "O4": "1 Sb at 1.97 Å, 1 Lu at 2.20 Å and 2 Gd at 2.47 and 2.61 Å"}, "shortest_distances_of_other_pairs_Å": {"Gd–Gd": 3.71, "Gd–Sb": 3.71, "Lu–Lu": 3.71, "Gd–Lu": 3.74, "Lu–Sb": 3.74, "Sb–Sb": 3.77}, "lowest_mixture_of_other_formulas": [{"formula": "Gd3SbO7", "space_group": "Cmcm", "share_of_atoms": 0.667, "formation_energy_eV_per_atom": -3.157, "structure_is_from": "the Materials Project"}, {"formula": "Lu3SbO7", "space_group": "C222_1", "share_of_atoms": 0.333, "formation_energy_eV_per_atom": -3.2, "structure_is_from": "the Materials Project"}], "energy_above_that_mixture_meV_per_atom": 8}, "notes_on_the_results": {"notes": ["Through its 8 O, Gd1 shares edges with 6 Gd, 4 Lu and 2 Sb. Through its 8 O, Gd2 shares edges with 6 Gd, 2 Lu and 4 Sb. Through its 6 O, Lu shares edges with 6 Gd, and corners with 2 Lu (Lu–O–Lu 116°) and 4 Sb. Through its 6 O, Sb shares edges with 6 Gd, and corners with 4 Lu and 2 Sb (Sb–O–Sb 142°).", "The formation energy is relative to ferromagnetic hcp Gd, hcp Lu (ferromagnetic in r²SCAN, unlike the real metal; the moments lower that metal by about 25 meV per Lu atom), rhombohedral Sb and O₂ molecules.", "The relaxed crystal is itself among the listed phases, one built by analogy with a form of Gd₂CrSbO₇.", "The band gap is indirect, from the zone-boundary point k = (0, 0, 1) to Γ. The least direct gap lies at Γ. Here k is in the reciprocal axes of the conventional cell."]}, "run_times": {"relaxation_and_ground_state": ["The learned potential PET-OMat, first guess at the structure, which DFT may not use (22 atoms): 11 s on 4 vCPUs (Intel Xeon).", "r²SCAN single point, 6 runs (22 atoms, spin-polarised): from 27 s (3×3×3 k-mesh, light settings) to 36 s (32 k-points, light settings) on 4 vCPUs (Intel Xeon), summing to 3.1 min.", "r²SCAN single point, 10 runs (spin-polarised): from 12 s (22 atoms, 3×3×3 k-mesh, light settings) to 33 s (22 atoms, 5×5×5 k-mesh) on 16 vCPUs (Intel Xeon), summing to 3.7 min.", "r²SCAN relaxation (22 atoms, 3×3×3 k-mesh, spin-polarised, 6 steps): 19 s on 16 vCPUs (Intel Xeon).", "r²SCAN single point with band energies, 3 runs (22 atoms, spin-polarised): from 23 s (3×3×3 k-mesh, bands at 14 k-points) to 71 s (5×5×5 k-mesh, bands at 131 k-points) on 16 vCPUs (Intel Xeon), summing to 2.2 min.", "r²SCAN+SOC single point with band energies, 2 runs (22 atoms, 3×3×3 k-mesh): 42 s (bands at 14 k-points) and 61 s (with a search for the band edges over many further k-points) on 16 vCPUs (Intel Xeon).", "Together these used 2.3 vCPU-hours."]}}